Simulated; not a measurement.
{"reaction": "Sr(dmae)2 → Sr(dmae) + dmae", "what": "Loss of dmae from bis(2-dimethylaminoethoxo)strontium as a radical, in the gas", "ligands": {"dmae": "2-dimethylaminoethoxo"}, "about": "Each species is calculated as one uncharged molecule in vacuum, in its lowest form found, whatever its form in a real solid, liquid or vapour. Molecules are chosen to fill series, and some have never been made.", "series": ["Loss of dmae from M(dmae)2 as a radical, in the gas", "Loss of X from SrX2 as a radical, in the gas"], "method": {"program": "The DFT code, in Gaussian basis sets, with all electrons and scalar relativity (X2C).", "structures": "Shapes, conformers and spins were searched with the learned potential OrbMol-v2. The lowest few of each spin were then relaxed in PBE0-D3(BJ), which also gave the harmonic vibrations. That used x2c-TZVPPall on C and H, and the energies' basis on other atoms.", "energies": "Single points on those structures, each with a search for lower electronic states, in x2c-TZVPPall (quadruple zeta from K on) with added diffuse functions, and with no counterpoise correction. Open shells are unrestricted, and so is a singlet where that lowers it. Each species has the spin that is lowest in ωB97M-V, which is the main method. ωB97M(2) is a double hybrid.", "CCSD(T)": "On restricted Hartree–Fock orbitals, in x2c-TZVPPall, plus MP2's change on going to x2c-QZVPPall with added diffuse functions. Hf to Hg instead have cc-pwCVTZ-PP and cc-pwCVQZ-PP, with core potentials. The valence is correlated, with any shells just under it, and the rest is frozen. It isn't extrapolated to a complete basis.", "thermal_terms": "An ideal gas at 1 bar, of rigid rotors with PBE0-D3(BJ)'s unscaled harmonic vibrations. The entropy of modes under about 100 cm⁻¹ is damped by Grimme's formula. Only one conformer counts, so entropies and free energies of floppy molecules are rough. All the methods share these terms, and the spin–orbit shift.", "charges_and_bond_orders": "Intrinsic charges and spin populations come from the DFT code's own form of intrinsic atomic orbitals, and bond orders are Wiberg–Mayer indices in similar orbitals.", "spin_orbit_coupling": "Its shift is that of self-consistent two-component PBE0, in a triple-zeta basis with spin–orbit core potentials on heavy atoms. A light degenerate radical has its first-order lowering instead, and a free F, Cl or Br atom has its hydride's shift plus that lowering (an atom's from the DFT code's built-in PBE atom)."}, "check_against_measurements": "This reaction counts as unchecked, as the check had too few cases like it. On 36 measured main-group bond enthalpies (nearly all to H, halogens or alkyls, and none of them to Ga or In), ωB97M-V is off by a mean of 10 kJ/mol (3.1%), and passes the marks that were set beforehand.", "check_of_the_search": "Of 139 random reactions that were searched again, with 2.5 times the effort and other random starts, 0 of 263 species and 2 of 32 saddles came out over 4 kJ/mol lower. The largest fall in a barrier was 41 kJ/mol (13%). The reaction enthalpies moved by a mean of 0.1 kJ/mol (0.04%). That leaves out 1 whose repeat hadn't ended.", "products_less_reactants": {"enthalpy_at_298_K_kJ_per_mol": {"ωB97M-V": 436.9, "PBE0-D3(BJ)": 399.7, "r²SCAN-D4": 388.8, "ωB97M(2)": 426.6, "CCSD(T)": 447.4}, "agreement": "The 5 values agree on its sign. They span 59 kJ/mol, or 13% of ωB97M-V's.", "its_parts_kJ_per_mol": {"ωB97M-V electronic energy": 444.6, "spin–orbit shift": 0.0, "PBE0-D3(BJ) zero-point energy": -7.2, "heating to 298 K": -0.6}, "PBE0-D3(BJ)_entropy_at_298_K_J_per_mol_K": 202, "ωB97M-V_Gibbs_energy_at_1_bar_kJ_per_mol": {"298 K": 377, "500 K": 333, "700 K": 289}, "D3(BJ)_dispersion's_part_of_PBE0's_value_kJ_per_mol": 18.6}, "the_broken_bond_in_PBE0-D3(BJ)": {"ligand": "dmae", "binds": "by 2 of its 2 possible donor atoms", "distances_Å": {"Sr–O": 2.246, "Sr–N": 2.7}, "sum_of_those_bonds'_orders": 0.36, "ligand's_intrinsic_charge_e": -0.91, "ligand's_Bader_charge_e": -0.8, "electronic_energy_to_part_the_unrelaxed_fragments_kJ_per_mol": 446, "their_relaxation_afterwards_kJ_per_mol": {"the rest": -6, "the ligand": -33}}, "ceilings_on_the_rate": {"method": "A rough ceiling, as no path was searched: the equilibrium constant, times the rate at which the two products would rejoin if every collision of hard spheres 5 Å across did so, and at most kT/h. A barrier to rejoining, a change of spin or the need to line up makes the real rate lower, perhaps by powers of ten. It's the forward rate alone, in the high-pressure limit, so a small molecule at a reactor's pressure can be far slower, and a surface far faster. The rates aren't checked against measurements, and an error of 10 kJ/mol changes one 8-fold at 300 °C. The methods share their entropies, whose error can be tenfold too, and isn't in the spread.", "200 °C": {"log10_of_the_rate_per_s": {"ωB97M-V": -27.7, "PBE0-D3(BJ)": -23.6, "r²SCAN-D4": -22.4, "ωB97M(2)": -26.6, "CCSD(T)": -28.9}, "spread_across_methods_in_powers_of_ten": 6.5, "in_ωB97M-V": {"set_by": "the products' parting", "ΔH_kJ_per_mol": 435, "log10_of_the_prefactor_of_exp(−ΔH/RT)_per_s": 20.3}}, "300 °C": {"log10_of_the_rate_per_s": {"ωB97M-V": -19.2, "PBE0-D3(BJ)": -15.8, "r²SCAN-D4": -14.9, "ωB97M(2)": -18.3, "CCSD(T)": -20.2}, "spread_across_methods_in_powers_of_ten": 5.3, "in_ωB97M-V": {"set_by": "the products' parting", "ΔH_kJ_per_mol": 434, "log10_of_the_prefactor_of_exp(−ΔH/RT)_per_s": 20.3}}, "400 °C": {"log10_of_the_rate_per_s": {"ωB97M-V": -13.3, "PBE0-D3(BJ)": -10.4, "r²SCAN-D4": -9.6, "ωB97M(2)": -12.5, "CCSD(T)": -14.1}, "spread_across_methods_in_powers_of_ten": 4.5, "in_ωB97M-V": {"set_by": "the products' parting", "ΔH_kJ_per_mol": 432, "log10_of_the_prefactor_of_exp(−ΔH/RT)_per_s": 20.3}}}, "species": [{"species": "Sr(dmae)2", "name": "bis(2-dimethylaminoethoxo)strontium", "formula": "C8H20N2O2Sr", "spin": "singlet", "starts_relaxed": {"by the learned potential": 32, "by DFT, until clearly higher": 3}, "in_PBE0-D3(BJ)": {"bonds_to_the_centre": [{"ligand": "dmae", "count": 2, "binds": "by 2 of its 2 possible donor atoms", "distances_Å": {"Sr–O": 2.246, "Sr–N": 2.7}, "sum_of_those_bonds'_orders": 0.36, "ligand's_intrinsic_charge_e": -0.91}], "angles_degrees": {"N–Sr–N": [136], "N–Sr–O": [69, 70, 89, 93], "O–Sr–O": [126]}, "centre's_charge_e": {"intrinsic": 1.84, "Bader": 1.6}, "dipole_moment_D": 3.9, "highest_filled_level_eV": -5.64, "orbital_gap_eV": 4.76, "zero_point_energy_kJ_per_mol": 751.6, "entropy_at_298_K_J_per_mol_K": 551, "strongest_harmonic_infrared_bands_[cm⁻¹,km/mol]": [[1168, 334], [2889, 244], [2904, 236], [2947, 211], [2976, 354]], "atoms_Å": "Sr 0.000 0.000 0.000; O -0.869 0.553 1.996; C -2.136 1.019 2.206; C -3.091 0.624 1.077; N -2.532 0.903 -0.249; C -2.327 2.329 -0.460; C -3.381 0.367 -1.295; H -2.166 2.120 2.318; H -2.590 0.631 3.137; H -3.266 -0.457 1.128; H -4.069 1.122 1.200; H -3.278 2.882 -0.428; H -1.671 2.728 0.313; H -1.844 2.490 -1.424; H -2.924 0.539 -2.272; H -4.379 0.832 -1.300; H -3.517 -0.708 -1.153; O 0.798 1.421 -1.534; C 1.773 2.336 -1.245; C 2.100 2.372 0.251; N 2.349 1.037 0.808; C 3.534 0.436 0.227; C 2.456 1.104 2.257; H 2.708 2.145 -1.807; H 1.490 3.371 -1.515; H 2.959 3.037 0.449; H 1.240 2.781 0.792; H 3.410 0.328 -0.851; H 3.699 -0.552 0.663; H 4.436 1.041 0.411; H 2.657 0.109 2.659; H 3.269 1.773 2.577; H 1.509 1.450 2.674"}}, {"species": "Sr(dmae)", "name": "(2-dimethylaminoethoxo)strontium", "formula": "C4H10NOSr", "spin": "doublet", "⟨S²⟩_in_ωB97M-V": 0.75, "starts_relaxed": {"by the learned potential": 24, "by DFT, until clearly higher": 1}, "in_PBE0-D3(BJ)": {"bonds_to_the_centre": [{"ligand": "dmae", "count": 1, "binds": "by 2 of its 2 possible donor atoms", "distances_Å": {"Sr–O": 2.168, "Sr–N": 2.714}, "sum_of_those_bonds'_orders": 0.39, "ligand's_intrinsic_charge_e": -0.97}], "angles_degrees": {"N–Sr–O": [68]}, "centre's_charge_e": {"intrinsic": 0.97, "Bader": 0.83}, "centre's_intrinsic_spin_population": 0.94, "dipole_moment_D": 3.21, "highest_filled_level_eV": -3.25, "orbital_gap_eV": 1.9, "zero_point_energy_kJ_per_mol": 376.1, "entropy_at_298_K_J_per_mol_K": 398, "strongest_harmonic_infrared_bands_[cm⁻¹,km/mol]": [[1168, 157], [1492, 83], [2923, 92], [2964, 125], [2986, 172]], "atoms_Å": "Sr 0.000 0.000 0.000; O 1.333 0.784 -1.519; C 2.685 0.995 -1.430; C 3.142 1.024 0.027; N 2.592 -0.098 0.798; C 3.094 -1.373 0.309; C 2.899 0.053 2.210; H 2.996 1.954 -1.878; H 3.260 0.224 -1.973; H 2.768 1.942 0.494; H 4.242 1.040 0.099; H 2.811 -1.514 -0.735; H 2.666 -2.187 0.899; H 4.190 -1.436 0.381; H 3.982 0.044 2.398; H 2.445 -0.760 2.780; H 2.496 0.998 2.578"}}, {"species": "dmae", "name": "2-dimethylaminoethoxyl radical", "formula": "C4H10NO", "smiles": "CN(C)CC[O]", "spin": "doublet", "⟨S²⟩_in_ωB97M-V": 0.758}], "run_times": ["search over shapes, conformers and spins, with the learned potential OrbMol-v2, 3 runs (16 to 33 atoms): 49 to 143 s each on 4 vCPUs (AMD EPYC, Intel Xeon).", "PBE0-D3(BJ) relaxations and vibrations, in the DFT code (33 atoms): 550 s on 16 vCPUs (AMD EPYC).", "single points in four functionals, with PBE0's charges and bond orders, in the DFT code (33 atoms): 260 s on 16 vCPUs (AMD EPYC).", "PBE0-D3(BJ) relaxations and vibrations, in the DFT code (17 atoms): 327 s on 8 vCPUs (AMD EPYC).", "single points in four functionals, with PBE0's charges and bond orders, in the DFT code (17 atoms): 432 s on 8 vCPUs (AMD EPYC).", "PBE0-D3(BJ) relaxations and vibrations, in the DFT code (16 atoms): 90 s on 4 vCPUs (AMD EPYC).", "single points in four functionals, with PBE0's charges and bond orders, in the DFT code (16 atoms): 119 s on 4 vCPUs (AMD EPYC).", "PBE0 single points without and with spin–orbit coupling, in the DFT code (33 atoms): 31 s on 16 vCPUs (AMD EPYC).", "CCSD(T) in a triple-zeta basis, and MP2 in a quadruple-zeta one, in the DFT code (33 atoms): 72 s on one H200.", "PBE0 single points without and with spin–orbit coupling, in the DFT code, 2 runs (16 to 17 atoms): 62 to 161 s each on 4 vCPUs (AMD EPYC).", "CCSD(T) in a triple-zeta basis, and MP2 in a quadruple-zeta one, in the DFT code, in which at least one calculation stopped for want of memory (17 atoms): 377 s on 16 vCPUs (AMD EPYC).", "CCSD(T) in a triple-zeta basis, and MP2 in a quadruple-zeta one, in the DFT code (17 atoms): 1,812 s on 32 vCPUs (AMD EPYC).", "CCSD(T) in a triple-zeta basis, and MP2 in a quadruple-zeta one, in the DFT code (16 atoms): 837 s on 16 vCPUs (AMD EPYC).", "PBE0-D3(BJ) single points of the two unrelaxed fragments, in the DFT code (17 atoms): 30 s on 8 vCPUs (AMD EPYC)."]}